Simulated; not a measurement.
{"material": "amorphous Ge₂₅In₁₃Se₆₂", "nominal_atomic_percent": {"Ge": 25.0, "In": 13.0, "Se": 62.0}, "how_its_cells_were_made": "A learned potential (a NEP) cooled 6 melts of about 100 atoms (starting temperature 1200 K) at 0.7 K/ps, under 0.3 GPa, and another, PET-MAD, annealed them. VASP, in r²SCAN+rVV10 without spin, then relaxed each glass's atoms and volume at 0 K. The melts were cooled under a load, which was chosen to bring six trial glasses near their measured densities. So fast a quench leaves more disorder than a real glass has, and the composition may really crystallise or unmix.", "cell": "Number 6 of 6. One cell's values scatter about the glass's.", "atoms_in_the_cell": {"Ge": 25, "In": 14, "Se": 63}, "structure": {"method": "A learned potential's quench, last relaxed in r²SCAN+rVV10 by our DFT code.", "cubic_cell_side_angstrom": 14.3, "positions_angstrom": {"Ge": [[10.08, 4.46, 6.84], [0.98, 7.08, 3.78], [0.45, 12.64, 2.28], [0.85, 10.63, 9.93], [13.24, 5.33, 5.42], [4.19, 11.63, 9.9], [6.9, 11.65, 13.64], [0.92, 14.29, 7.49], [6.44, 9.53, 9.41], [13.33, 2.96, 8.09], [0.75, 8.04, 7.28], [3.78, 14.01, 4.09], [12.0, 6.16, 13.42], [7.12, 3.49, 11.26], [9.89, 1.61, 12.55], [3.89, 11.94, 0.74], [3.68, 5.77, 5.97], [7.34, 7.12, 1.08], [9.9, 10.41, 8.81], [9.45, 12.49, 5.72], [8.29, 7.06, 11.74], [1.12, 7.01, 11.03], [12.8, 1.87, 11.74], [6.85, 2.78, 7.42], [4.99, 4.2, 14.02]], "In": [[7.17, 6.23, 4.54], [8.97, 9.68, 3.74], [12.08, 1.18, 5.43], [4.92, 5.54, 9.04], [4.45, 2.84, 2.78], [12.18, 2.57, 1.0], [11.55, 9.03, 11.69], [4.73, 0.38, 7.83], [6.68, 12.85, 2.9], [12.89, 9.87, 1.56], [1.58, 5.84, 14.22], [10.93, 13.21, 2.62], [10.73, 6.42, 2.98], [12.84, 11.68, 7.82]], "Se": [[7.37, 11.45, 5.29], [0.13, 10.42, 3.48], [13.67, 12.41, 10.2], [4.16, 11.76, 3.19], [6.3, 2.74, 0.97], [13.06, 7.58, 4.6], [2.69, 10.54, 11.41], [14.1, 1.86, 13.68], [3.09, 13.32, 6.25], [1.67, 12.12, 0.12], [5.76, 6.98, 6.67], [3.48, 13.85, 9.93], [1.27, 10.55, 7.61], [6.47, 11.58, 10.65], [7.31, 0.55, 7.94], [14.14, 5.25, 12.2], [9.81, 1.62, 0.6], [12.61, 12.37, 0.76], [9.92, 10.94, 11.12], [11.11, 11.23, 4.6], [6.66, 8.52, 2.89], [8.23, 4.9, 12.78], [11.35, 14.28, 11.62], [10.0, 12.72, 8.05], [10.27, 7.07, 10.47], [9.54, 7.34, 5.23], [4.68, 5.28, 3.7], [5.23, 6.54, 0.13], [2.2, 6.72, 8.94], [1.43, 7.78, 1.61], [2.78, 3.61, 0.38], [12.63, 5.15, 1.39], [6.1, 7.62, 10.84], [8.46, 5.28, 2.1], [8.54, 8.4, 13.69], [8.06, 3.56, 5.53], [12.87, 0.94, 2.96], [11.12, 2.08, 7.77], [10.57, 8.76, 1.82], [5.49, 13.61, 0.22], [2.52, 8.06, 5.31], [0.93, 4.73, 4.27], [7.76, 4.29, 9.09], [4.5, 2.92, 7.19], [0.13, 2.12, 10.0], [11.7, 9.38, 7.74], [9.58, 0.3, 4.65], [2.41, 1.21, 2.99], [13.79, 8.58, 10.14], [11.37, 4.06, 4.66], [11.08, 3.54, 11.75], [8.7, 11.86, 1.67], [4.55, 10.08, 8.1], [13.18, 5.33, 7.82], [5.04, 10.09, 14.18], [13.22, 8.53, 13.62], [5.93, 0.72, 4.2], [2.83, 7.39, 12.54], [8.2, 9.04, 7.95], [0.45, 2.24, 6.34], [13.55, 13.25, 5.91], [4.8, 3.75, 11.63], [7.69, 1.26, 11.75]]}}, "density": {"method": "The volume that VASP's r²SCAN+rVV10 gave after the learned potential's quench.", "known_error": "It was about 4% under the measured density in 32 chalcogenide glasses and films.", "g_per_cm3": 4.77}, "thermal_conductivity": {"method": "Calculated by the harmonic theory of Allen and Feldman, in r²SCAN+rVV10 without spin, by our plane-wave PAW DFT code. That relaxed the cell's atoms again at its volume, to 0.003 eV/Å, and found its force constants by perturbation theory, at 300 eV and Γ. They were interpolated to 4×4×4 wavevectors, with the long-ranged forces of the Born charges. A mode's diffusivity sums its couplings to the others by the heat flux, and we gave that sum's delta function a Gaussian's standard deviation of 0.39 meV, which is four spacings of the lower half of the modes. The modes have Bose–Einstein statistics, and the structure is frozen at every temperature. Anharmonicity, the long free paths of sound waves, any electrons' heat and a film's interfaces are left out.", "known_error": "It usually reads low, and it failed its check on changes. For about 35 chalcogenide glasses and films at room temperature, it gave a median of about 0.75 of the measured value, and 0.6 to 1.15 for eight in ten. Most bulk selenides read about 0.7, as did Ge₂Sb₂Te₅, the best-measured film, while one laboratory's films and two Te-rich glasses mostly read high. It followed the changes among bulk Ge–Ga–Se glasses, but among like tellurides it did worse than assuming none. Other temperatures are unchecked, and many such glasses soften or crystallise below 600 K.", "cautions": ["Some of these results are doubtful; see the notes after them."], "at_300_k_w_per_m_k": 0.175, "along_x_y_and_z_at_300_k_w_per_m_k": [0.187, 0.152, 0.187], "by_temperature_w_per_m_k": {"100 K": 0.156, "150 K": 0.167, "200 K": 0.171, "250 K": 0.174, "300 K": 0.175, "400 K": 0.177, "500 K": 0.177, "600 K": 0.178}, "notes_on_the_results": {"cautions": ["In this cell, some interpolated modes away from Γ are imaginary, and are left out."]}}, "dielectric_response": {"method": "Perturbation theory in r²SCAN+rVV10 by our DFT code, on one shifted k-point, with the ions' part from the harmonic modes at Γ. One soft mode can dominate that part in a cell.", "known_error": "These weren't checked against measurements, and defect levels in a quenched cell's gap can inflate them. In 99 chalcogenide cells the electronic constant was a median 6% above that of a method in VASP, and the static one 9%. In this cell, the program warned that the k-points may be too few for this response.", "electronic_dielectric_constant": 8.02, "static_dielectric_constant": 16.8, "mean_born_charges_e": {"Ge": 2.47, "In": 3.03, "Se": -1.65}}, "run_times": ["r²SCAN+rVV10 relaxation, perturbation theory with a field and Allen–Feldman sums in our DFT code (102 atoms): 1,112 s on 16 vCPUs (AMD EPYC)."]}